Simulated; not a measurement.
{"formula": "SrCuW2O8", "space_group": "P-1", "property": "magnetic ground state among collinear orders", "method": {"name": "r²SCAN+U (U = 3 eV on Cu and 3 eV on W)", "program": "dft", "known_error": "It can choose the wrong order, or give one to a crystal that really has none, and on three antiferromagnets of divalent Cu in our tests, r²SCAN with a U made the strongest coupling 1.3 to 1.9 times the measured one. Its competing phases and elements may have used any of our builds. Put on one zero, their energies agreed within 0.13 meV per atom in nine of ten, but about one magnetic run in fifty ended in another state."}, "notes": ["The moments are spins alone, and a site's is that within a sphere whose radius is about 0.4 of its atom's shortest bond.", "A label such as O1 counts that element's sites, in the structure's order.", "The values with spin–orbit coupling rest on a further run, with no atom moved and the spins started along c. All the others leave it out.", "In our tests on ten oxides and oxychlorides of divalent Cu, the gap in r²SCAN with a U missed measured ones by 0.4 eV on average, and was from 1.0 too narrow to 0.4 too wide."], "caution": "Some of these results are doubtful; see the notes after them.", "structure": {"cell": {"a": 4.865, "b": 5.901, "c": 6.516, "alpha": 71.41, "beta": 90.37, "gamma": 68.4}, "sites": [["Sr", "1a", 0, 0, 0], ["Cu", "1f", 0.5, 0, 0.5], ["W", "2i", 0.249, 0.5253, 0.6591], ["O", "2i", 0.1599, 0.3001, 0.4843], ["O", "2i", 0.2107, 0.3313, 0.9146], ["O", "2i", 0.2947, 0.7914, 0.7151], ["O", "2i", 0.3575, 0.6968, 0.3372]], "relaxed_in": "r²SCAN+U (U = 3 eV on Cu and 3 eV on W)", "starting_structure": "a calculated one from the Alexandria database"}, "values": {"magnetic_order": "antiferromagnetic", "kind_of_order_is_decided_in_this_method": true, "net_moment_μB_per_formula_unit": 0.0, "site_moments_μB": {"Cu": [0.7, -0.7], "O1": [0.05, -0.05], "O3": [0.05, -0.05]}, "with_spin_orbit": {"sizes_of_spin_moments_μB": {"Cu": 0.7}}, "without_it_on_the_same_k_points": {"sizes_of_spin_moments_μB": {"Cu": 0.7}}, "list_of_orders": [{"order": "the ground state's order (spins opposed in all of the Cu–Cu pairs at 4.87 Å, none at 5.90 Å and none at 6.52 Å)", "energy_meV_per_magnetic_atom": -9.4}, {"order": "spins opposed in all of the Cu–Cu pairs at 4.87 Å, none at 5.90 Å and all at 6.52 Å", "energy_meV_per_magnetic_atom": -9.4}, {"order": "spins opposed in none of the Cu–Cu pairs at 4.87 Å, all at 5.90 Å and all at 6.52 Å", "energy_meV_per_magnetic_atom": -8.8}, {"order": "spins opposed in none of the Cu–Cu pairs at 4.87 Å, all at 5.90 Å and none at 6.52 Å", "energy_meV_per_magnetic_atom": -8.8}, {"order": "parallel spins", "energy_meV_per_magnetic_atom": 0}]}, "ground_state": {"method": "r²SCAN+U", "program": "dft", "energy_above_hull_meV_per_atom": 46}, "notes_on_the_results": {"notes": ["By their coarse meshes of k-points, the list's energies can be several meV off.", "Spins are opposed in all of the Cu–Cu pairs at 4.87 Å and in none at 5.90 Å. The spins form alternating (100) layers, 4.5 Å apart.", "This is the lowest state found from nine collinear starts. The list's distances and energies, per Cu, are from rougher runs with fewer k-points, on the structure relaxed from parallel spins. With the full k-points, and relaxed only where that promised a gain, this state lies 9.4 meV per Cu below parallel spins. Relaxing this order promised next to no gain, so its structure is the one to which the parallel start relaxed. The list leaves out further states, from −3.0 up.", "The electrons with a U may settle in several states, and this is the lowest that a search found in this cell."]}}